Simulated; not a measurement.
{"formula": "CaLu2O4", "space_group": "Fd-3m", "property": "lattice thermal conductivity", "of": {"temperature_K": 300}, "method": {"name": "the phonons' Boltzmann equation with three-phonon, four-phonon and isotope scattering, and wave-like tunnelling between branches, on forces from r²SCAN", "program": "The DFT code, phono3py 4.13 and FourPhonon 1.3, with our own scripts for the force constants", "known_error": "In our test of r²SCAN near 300 K on 44 crystals that are bonded in three dimensions, it lay typically 13% above single crystals' measured values and 50% above polycrystals', and one in ten was off by a factor of 2."}, "notes": ["The crystal is taken as perfectly ordered, and any mixing of its elements on one kind of site, as in a solid solution, would usually lower the conductivity, and greatly if their masses differ widely.", "The conductivity is a mean over directions, for the perfect lattice as it is at 0 K, whether or not that survives to this temperature.", "The force constants were fitted to the forces in 44 randomly displaced supercells, with Born charges found by perturbation theory with r²SCAN.", "The strongest bonds set the cubic forces' share, which says little of a loosely held atom.", "The carriers' medians are weighted by the heat that each mode carries, and that of the free path needn't be the product of the other two. These medians follow whichever modes still carry the heat, so more scattering can raise them.", "Branches are counted from the lowest at each wavevector.", "The phonons' mesh has 729 wavevectors, and a listed mode's share of the heat is that of all its equivalent wavevectors together. The modes nearest Γ also stand for the longer waves that the mesh misses, so their shares, and those of the lowest frequencies, depend on the mesh.", "Tunnelling between branches is in the conductivity, and is left out of the shares of the heat and of the medians.", "The grains' walls are taken to scatter every phonon.", "Wavevectors q are in the reciprocal axes of the conventional cell.", "The remaining notes are on the crystal's structure and ground state.", "The gap in r²SCAN is typically 20 to 30% too narrow, by our tests."], "values": {"conductivity_W_per_m_K": 15, "isotopically_pure_conductivity_W_per_m_K": 15, "conductivity_in_100_nm_grains_W_per_m_K": 6.3, "frequency_below_which_heat_is_carried_in_100_nm_grains_cm-1": {"50%": 66, "90%": 164}, "percent_of_heat_by_the_lowest_three_branches_in_100_nm_grains": 65, "lattice_thermal_diffusivity_mm2_per_s": 6.5, "isochoric_heat_capacity_MJ_per_m3_K": 2.27, "heat_carriers": {"median_free_path_nm": 170, "median_speed_km_per_s": 2.7, "median_lifetime_ps": 57, "percent_of_heat_capacity_that_carries_half_the_heat": 0.69}, "frequency_below_which_heat_is_carried_cm-1": {"50%": 47, "90%": 100}, "percent_of_heat_by_frequency_cm-1": {"0 to 20": 9, "20 to 40": 36, "40 to 60": 21, "60 to 80": 16, "80 to 100": 7, "100 to 120": 4, "120 to 140": 1, "over 140": 5}, "percent_of_heat_by_branch": {"1": 26, "2": 30, "3": 26, "4": 3, "5": 1, "6": 6, "7 to 42": 7}, "modes_that_carry_the_most_heat": [{"branch": 3, "at": "q = (1/9, 1/9, 1/9)", "equivalent_wavevectors": 8, "frequency_cm-1": 38, "speed_km_per_s": 5.4, "lifetime_ps": 140, "percent_of_heat": 11.3}, {"branch": 3, "at": "q = (2/9, 0, 0)", "equivalent_wavevectors": 6, "frequency_cm-1": 39, "speed_km_per_s": 4.9, "lifetime_ps": 110, "percent_of_heat": 5.4}, {"branch": 1, "at": "q = (1/9, 1/9, 1/9)", "equivalent_wavevectors": 8, "frequency_cm-1": 17, "speed_km_per_s": 2.4, "lifetime_ps": 280, "percent_of_heat": 4.6}, {"branch": 2, "at": "q = (1/9, 1/9, 1/9)", "equivalent_wavevectors": 8, "frequency_cm-1": 17, "speed_km_per_s": 2.4, "lifetime_ps": 280, "percent_of_heat": 4.6}, {"branch": 3, "at": "q = (2/9, 2/9, 0)", "equivalent_wavevectors": 12, "frequency_cm-1": 58, "speed_km_per_s": 4.6, "lifetime_ps": 58, "percent_of_heat": 3.8}, {"branch": 1, "at": "q = (1/3, 1/9, 1/9)", "equivalent_wavevectors": 24, "frequency_cm-1": 35, "speed_km_per_s": 2.9, "lifetime_ps": 76, "percent_of_heat": 3.8}, {"branch": 3, "at": "q = (1/3, 1/9, 1/9)", "equivalent_wavevectors": 24, "frequency_cm-1": 66, "speed_km_per_s": 4.2, "lifetime_ps": 33, "percent_of_heat": 3.5}, {"branch": 2, "at": "q = (1/3, 1/9, 1/9)", "equivalent_wavevectors": 24, "frequency_cm-1": 36, "speed_km_per_s": 2.6, "lifetime_ps": 82, "percent_of_heat": 3.2}], "heat_capacity_weighted_anharmonic_linewidth_percent_of_frequency": 1.7, "cubic_forces_at_classical_thermal_displacements_percent_of_harmonic": 16, "four_phonon_percent_of_heat_carrying_phonons_scattering": 3, "tunnelling_percent_of_conductivity": 3}, "structure": {"origin_choice": 2, "cell": {"a": 9.426}, "sites": [["Ca", "8a", 0.125, 0.125, 0.125], ["Lu", "16d", 0.5, 0.5, 0.5], ["O", "32e", 0.2638, 0.2638, 0.2638]], "relaxed_in": "r²SCAN", "starting_structure": "a calculated one from the Open Quantum Materials Database"}, "ground_state": {"method": "r²SCAN", "program": "dft", "energy_above_hull_meV_per_atom": 36, "magnetic_order": "none"}, "notes_on_the_results": {"notes": ["The conductivity would be 3% higher without four-phonon scattering, and unchanged in the relaxation-time approximation.", "Our own correction for the longest sound waves, which phono3py's mesh samples poorly, gives 15% of the conductivity.", "Tunnelling isn't calculated again for the mean values without four-phonon scattering, with one isotope of each element and in grains, but is held at 0.50 W/(m K).", "By the fitted force constants, the lowest optical mode at Γ is 73 cm⁻¹, with 96% of its kinetic energy on Lu; and the lowest mode of the waves that double the cell, at L, is 56 cm⁻¹, moving the atoms mostly across the wavevector, with 86% of its kinetic energy on Lu and 11% on O.", "A separate calculation of its harmonic spectrum, by frozen waves, found no imaginary mode at its own wavevectors."]}, "run_times": {"this_property": ["Drawing of randomly displaced supercells: 1 s on 4 vCPUs (Intel Xeon).", "r²SCAN single point, 16 runs: from 20 s (42 atoms, 4 k-points) to 31 s (56 atoms, 4 k-points) on 4 vCPUs (AMD EPYC), summing to 7.0 min.", "r²SCAN single point, 32 runs: from 10 s (70 atoms, 4 k-points) to 40 s (70 atoms, 12 k-points) on 16 vCPUs, summing to 10 min.", "r²SCAN DFPT permittivity and Born charges with their ground state (14 atoms, 4×4×4 k-mesh, further k-points of its own for the field's response): 11 s on 16 vCPUs (AMD EPYC).", "phono3py and FourPhonon, phonon Boltzmann transport with three-phonon scattering and randomly sampled four-phonon processes, after a fit of force constants to given forces (14 atoms, 729 three-phonon q-points): 93 s on 16 vCPUs (AMD EPYC).", "Together these used 3.6 vCPU-hours."]}}